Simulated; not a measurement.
{"formula": "Mg2TiFeRh4", "space_group": "P4/mmm", "property": "relaxed structure and formation energy", "method": {"name": "r²SCAN", "program": "dft", "known_error": "On magnetic metals in our tests, it missed measured formation enthalpies by 0.08 eV per atom and volumes by 2% on average. Its competing phases and elements may have used any of our builds. Put on one zero, their energies agreed within 0.13 meV per atom in nine of ten, but about one magnetic run in fifty ended in another state."}, "notes": ["A learned potential took the relaxation's first steps, and DFT finished it. No distortion of lower symmetry was looked for, except any that an order of spins or orbitals brings, so the crystal may be unstable against one.", "The hull is built from a list of measured and predicted phases of these elements, in the same method. Most of those were relaxed by a learned potential and then loosely by DFT, which in a few left the potential's cell as it was.", "In our tests the cohesive energies of 22 transition metals missed by 0.4 eV per atom on average, and a compound carries its elements' errors in proportion.", "The states at the Fermi level are averaged over about 0.1 eV.", "A label such as Mg1 counts that element's sites, in the structure's order.", "Our list of phases has no other structure of this formula, so none was compared.", "r²SCAN puts the magnetic metals Cr, Fe and Co too low in energy beside many of their compounds, so one that has been made can seem unstable, most of all where that element is among its competing phases. In our tests, the formation energies of CoSb, Co₂P, Zr₂Co, HfCo₂, FeGe, FeSi and Cr₃Si lay about 0.1 to 0.2 eV per atom above measured ones, but those of Pt's alloys with Cr or Fe (CrPt₃, FePt, FePt₃ and Fe₃Pt) lay about as far below.", "r²SCAN can give a metal moments that are too large, or that the real one lacks, and can choose the wrong order."], "values": {"formation_energy_eV_per_atom": -0.618, "energy_above_hull_meV_per_atom": 14, "cohesive_energy_eV_per_atom": 4.93, "band_gap_eV": 0.0, "states_at_fermi_level_per_eV_per_atom": 0.2, "unenhanced_sommerfeld_coefficient_mJ_per_K2_per_mol_of_atoms": 0.48, "density_g_per_cm3": 8.26, "volume_Å3_per_atom": 14.16, "magnetic_order": "ferromagnetic", "kind_of_order_is_decided_in_this_method": true, "net_moment_μB_per_formula_unit": 4.24, "dimensions_of_bonding": 3, "is_polar": false, "nearest_neighbours_Å": {"Fe–Rh": 2.63, "Mg–Rh": 2.63, "Ti–Rh": 2.65}, "neighbours": {"Mg1": "8 Rh at 2.63 Å, 4 Fe at 3.05 Å and 2 Ti at 3.05 Å", "Mg2": "8 Rh at 2.65 Å, 4 Ti at 3.05 Å and 2 Fe at 3.05 Å", "Ti": "8 Rh at 2.65 Å and 6 Mg at 3.05 Å", "Fe": "8 Rh at 2.63 Å and 6 Mg at 3.05 Å", "Rh": "4 Mg (2 at 2.63 and 2 at 2.65 Å), 2 Fe at 2.63 Å, 2 Ti at 2.65 Å and 6 Rh (1 at 3.03, 4 at 3.05 and 1 at 3.08 Å)"}, "lowest_mixture_of_other_formulas": [{"formula": "MgFe2Rh3", "space_group": "P4/mmm", "share_of_atoms": 0.375, "formation_energy_eV_per_atom": -0.373, "structure_is_from": "Alexandria"}, {"formula": "Mg2TiRh3", "space_group": "Cmmm", "share_of_atoms": 0.375, "formation_energy_eV_per_atom": -0.755, "structure_is_from": "Alexandria"}, {"formula": "MgTiRh2", "space_group": "P4/mmm", "share_of_atoms": 0.25, "formation_energy_eV_per_atom": -0.838, "structure_is_from": "OQMD"}], "energy_above_that_mixture_meV_per_atom": 14}, "structure": {"cell": {"a": 4.307, "c": 6.107}, "sites": [["Mg", "1a", 0, 0, 0], ["Mg", "1d", 0.5, 0.5, 0.5], ["Ti", "1b", 0, 0, 0.5], ["Fe", "1c", 0.5, 0.5, 0], ["Rh", "4i", 0, 0.5, 0.2482]], "relaxed_in": "r²SCAN", "before_relaxation": {"source": "a calculated one from the Open Quantum Materials Database", "space_group": "P4/mmm", "cell": {"a": 4.336, "c": 6.138}, "sites": [["Mg", "1a", 0, 0, 0], ["Mg", "1d", 0.5, 0.5, 0.5], ["Ti", "1b", 0, 0, 0.5], ["Fe", "1c", 0.5, 0.5, 0], ["Rh", "4i", 0, 0.5, 0.2478]]}}, "notes_on_the_results": {"notes": ["The formation energy is relative to hcp Mg, ω-Ti (lower in r²SCAN than its usual form), ferromagnetic bcc Fe and fcc Rh.", "Its electrons could fill whole bands, but these overlap the next by at least 1.59 eV."]}, "run_times": {"relaxation_and_ground_state": ["The learned potential PET-OMat, first guess at the structure, which DFT may not use (8 atoms): 7 s on 4 vCPUs (AMD EPYC).", "r²SCAN single point, 11 runs: from 8 s (8 atoms, 72 k-points, spin-polarised) to 21 s (8 atoms, 768 k-points, spin-polarised) on 4 vCPUs, summing to 2.6 min.", "r²SCAN single point, 4 runs (spin-polarised): from 12 s (16 atoms, 256 k-points, light settings) to 19 s (32 atoms, 98 k-points, light settings) on 16 vCPUs (AMD EPYC), summing to 59 s.", "r²SCAN relaxation, 3 runs (spin-polarised): from 10 s (8 atoms, 360 k-points, 6 steps) to 18 s (16 atoms, 384 k-points, 4 steps) on 16 vCPUs (AMD EPYC), summing to 39 s.", "r²SCAN single point with band energies (8 atoms, 768 k-points, bands at 193 k-points, spin-polarised): 9 s on 16 vCPUs (AMD EPYC).", "Together these used 39 vCPU-minutes."]}}